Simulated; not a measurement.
{"material": "amorphous Ge₃₁Si₂₂Te₃₀Se₁₇", "family": "selector and phase-change alloys", "design": {"base": "Te", "second": "Ge", "second_percent": 31, "third": "Se", "third_percent": 17, "fourth": "Si", "fourth_percent": 22}, "nominal_atomic_percent": {"Ge": 31.0, "Se": 17.0, "Si": 22.0, "Te": 30.0}, "method": "One cell of this glass, which learned potentials quenched from the melt and DFT then relaxed. One cell's values scatter about the glass's. The melts were cooled under a load, which was chosen to bring six trial glasses near their measured densities. So fast a quench leaves more disorder than a real glass has, and the composition may really crystallise or unmix. VASP then calculated the cells in r²SCAN+rVV10 at one k-point, without spin. A cell counts as relaxed if no force is over 0.15 eV/Å. A learned potential proposes how the ions follow a strain or a field, and directions in which it slides are pinned. That can leave one cell's modulus a fifth too high. The moduli are Voigt's averages, an upper bound. Neighbours are counted within 0.4 Å of the sum of their covalent radii but not across four-membered rings, and their means are over the atoms. The mean bond length averages each kind of bond's median. The formation energy is from the elements' crystals and molecules, whose runs had their own cutoff and k-meshes, with no correction. The electrons' responses are plain r²SCAN's. The spectrum is of independent electrons on a finer mesh, with the empty bands raised by HSE06's shift. Tauc's line is fitted where α is 100,000 to 400,000 per cm. The index is at 1550 nm, from that spectrum alone. The index leaves out the defects' absorption, below the Tauc gap or under 0.25 eV in r²SCAN. A nearly gapless cell's index can be a fifth from the others'.", "check_against_measurements": {"summary": "Against measurements on chalcogenide films and glasses, this method's mean error, and its root-mean-square error in a change, were: density 3% low and 4% (32 cases, and 1 with no value); Young's modulus 14% low and 20% (32 cases); index 7% high and 11% (18 cases); dielectric constant κ 4% high and 24% (8 cases, and 2 with no value); Tauc gap 22% low and 29% (27 cases). Over amorphous materials of all sorts, they were 1% high and 2% for 50 bond lengths, and 1% high and 13% for 53 coordination numbers. Between like materials the Tauc gap did no better than predicting no change. There were too few cases to judge dielectric constant κ. No formation energy or thermal conductivity was compared.", "properties": {"density": {"bar": "met", "least_change_taken_as_resolved": "10%"}, "Young's modulus": {"bar": "missed, with an error in a change of 20%, against a bar of 13% and 44% for predicting no change", "least_change_taken_as_resolved": "22%"}, "refractive index": {"bar": "missed, with an error in a change of 11%, against a bar of 3.5% and 22% for predicting no change", "least_change_taken_as_resolved": "13%"}, "mean bond length": {"bar": "missed, with an error in a change of 2.7% among films, against a bar of 2% and 22% for predicting no change", "least_change_taken_as_resolved": "4%"}, "mean coordination number": {"bar": "missed, with an error in a change of 13% (15% among films), against a bar of 10% and 69% for predicting no change", "least_change_taken_as_resolved": "17%"}}, "failed": {"Tauc gap, between like materials": "an error in a change of 29%, against a bar of 9% and 24% for predicting no change"}}, "atoms_in_the_cell": {"Ge": 31, "Se": 17, "Si": 22, "Te": 30}, "density_g_per_cm3": 4.5, "youngs_modulus_gpa": 31.098, "mean_coordination": 3.1, "mean_bond_length_angstrom": 2.494, "formation_energy_ev_per_atom": -0.027, "static_dielectric_constant": 12.96, "refractive_index": 3.42, "tauc_gap_ev": 0.937, "bulk_modulus_gpa": 19.698, "shear_modulus_gpa": 12.571, "electronic_dielectric_constant": 10.042, "hse06_gap_between_levels_at_gamma_ev": 1.029, "failures": [], "structure_from_the_learned_potential": {"cubic_cell_side_angstrom": 14.331, "positions_angstrom": {"Ge": [[4.4, 10.528, 8.951], [5.44, 3.297, 9.374], [4.058, 8.082, 2.111], [13.373, 2.241, 9.688], [3.416, 13.223, 10.743], [13.952, 10.407, 2.605], [13.365, 8.892, 5.731], [9.414, 6.915, 4.364], [8.315, 4.31, 3.061], [8.634, 1.071, 5.206], [5.023, 12.346, 7.461], [1.081, 12.077, 5.831], [1.067, 9.868, 6.903], [2.429, 6.283, 6.784], [2.952, 8.604, 5.929], [0.094, 5.798, 7.795], [13.657, 14.267, 8.676], [3.991, 4.687, 5.593], [11.054, 10.019, 13.09], [5.589, 10.626, 13.207], [10.525, 10.077, 1.271], [6.073, 12.305, 5.17], [6.444, 14.191, 8.089], [1.364, 2.729, 10.582], [6.404, 1.424, 6.185], [3.242, 9.788, 3.728], [1.875, 10.362, 9.187], [2.062, 2.779, 7.248], [8.288, 7.303, 0.64], [2.396, 0.928, 11.869], [3.077, 13.406, 6.449]], "Se": [[14.287, 8.218, 3.576], [8.592, 1.626, 10.577], [9.487, 7.871, 12.709], [11.217, 2.494, 12.758], [6.745, 5.033, 10.448], [5.993, 13.785, 11.51], [8.33, 12.802, 8.462], [10.423, 4.176, 9.589], [5.392, 10.815, 3.453], [11.638, 11.986, 6.882], [14.275, 0.827, 14.044], [8.952, 7.627, 8.939], [10.942, 0.076, 1.248], [12.999, 0.422, 4.535], [8.155, 10.322, 1.713], [2.451, 0.604, 8.16], [9.674, 2.319, 3.497]], "Si": [[12.24, 1.733, 0.315], [11.269, 6.38, 12.673], [10.883, 4.427, 14.0], [1.53, 11.505, 3.56], [11.768, 11.245, 3.046], [6.45, 1.188, 10.039], [14.08, 5.875, 10.244], [3.078, 3.827, 9.25], [11.539, 10.414, 5.222], [5.1, 14.224, 13.596], [13.997, 8.058, 11.135], [8.512, 5.373, 9.02], [7.546, 11.671, 14.302], [13.403, 13.325, 6.347], [11.739, 5.854, 10.408], [9.643, 0.203, 9.07], [0.002, 13.371, 1.157], [5.741, 3.594, 6.969], [12.497, 13.469, 2.648], [12.472, 6.971, 6.891], [11.26, 7.526, 8.874], [4.787, 5.221, 3.401]], "Te": [[10.404, 1.53, 7.082], [8.428, 4.471, 0.269], [3.903, 2.049, 13.711], [0.61, 12.444, 10.238], [5.24, 8.786, 7.168], [1.924, 9.076, 11.442], [13.323, 7.585, 13.555], [12.414, 9.571, 9.83], [4.743, 8.282, 13.937], [12.447, 3.928, 1.585], [6.138, 9.841, 10.769], [7.855, 4.87, 6.615], [3.448, 6.295, 9.189], [6.78, 13.866, 1.052], [6.213, 7.29, 3.436], [5.922, 3.111, 2.713], [11.448, 5.383, 5.308], [2.222, 13.574, 2.311], [2.765, 5.818, 2.018], [2.387, 2.848, 4.696], [8.533, 12.9, 4.448], [0.83, 4.682, 12.206], [10.711, 7.517, 2.024], [3.461, 12.216, 13.357], [11.585, 13.516, 10.24], [14.126, 11.1, 0.036], [13.799, 3.279, 7.215], [9.251, 11.984, 12.55], [9.357, 9.33, 5.65], [4.691, 0.204, 4.582]]}}, "structure_relaxed_by_dft": {"cubic_cell_side_angstrom": 14.369, "positions_angstrom": {"Ge": [[4.065, 11.454, 9.574], [5.485, 3.167, 9.361], [4.056, 8.078, 2.122], [13.547, 2.278, 9.738], [3.254, 13.412, 10.949], [13.995, 10.425, 2.629], [13.452, 8.939, 5.776], [9.386, 6.994, 4.498], [8.373, 4.399, 3.043], [8.653, 0.992, 5.144], [5.057, 11.995, 7.398], [1.128, 12.144, 5.827], [1.108, 9.944, 6.926], [2.523, 6.352, 6.787], [3.06, 8.738, 6.004], [0.158, 5.852, 7.816], [13.715, 14.353, 8.69], [4.03, 4.658, 5.644], [11.12, 10.044, 13.102], [5.543, 10.662, 13.271], [10.57, 10.118, 1.27], [6.191, 12.291, 4.991], [6.457, 13.977, 8.022], [1.513, 2.726, 10.615], [6.438, 1.297, 6.201], [3.249, 9.801, 3.725], [1.805, 10.473, 9.25], [2.191, 2.734, 7.257], [8.262, 7.388, 0.61], [2.105, 0.931, 12.243], [3.217, 13.327, 6.405]], "Se": [[14.351, 8.231, 3.601], [8.61, 1.446, 10.572], [9.524, 7.911, 12.726], [11.127, 2.414, 12.86], [6.838, 4.83, 10.503], [5.896, 13.76, 11.455], [8.459, 12.73, 8.328], [10.494, 4.096, 9.629], [5.324, 10.91, 3.225], [11.769, 12.04, 6.926], [14.188, 0.947, 14.307], [8.963, 7.528, 8.98], [10.875, 0.014, 1.374], [12.97, 0.45, 4.571], [8.191, 10.355, 1.668], [2.85, 0.553, 8.154], [9.731, 2.421, 3.594]], "Si": [[12.092, 1.739, 0.448], [11.264, 6.379, 12.65], [10.777, 4.431, 13.947], [1.536, 11.528, 3.554], [11.803, 11.238, 3.092], [6.486, 1.033, 9.948], [14.094, 5.899, 10.243], [3.177, 3.844, 9.261], [11.634, 10.462, 5.284], [5.14, 14.34, 13.582], [13.959, 8.071, 11.138], [8.567, 5.259, 9.053], [7.56, 11.7, 14.298], [13.5, 13.393, 6.351], [11.764, 5.83, 10.396], [9.68, 0.141, 8.991], [14.273, 13.418, 1.221], [5.801, 3.494, 6.967], [12.475, 13.468, 2.741], [12.534, 7.0, 6.91], [11.266, 7.492, 8.863], [4.856, 5.233, 3.468]], "Te": [[10.394, 1.526, 7.031], [8.34, 4.572, 0.185], [4.066, 2.178, 13.608], [0.51, 12.5, 10.35], [5.345, 9.215, 7.088], [1.869, 9.049, 11.414], [13.32, 7.56, 13.567], [12.338, 9.572, 9.862], [4.662, 8.288, 13.978], [12.243, 4.007, 1.596], [5.768, 9.882, 10.77], [7.906, 4.801, 6.632], [3.689, 6.333, 9.123], [6.892, 13.975, 0.932], [6.231, 7.344, 3.445], [6.01, 3.134, 2.783], [11.494, 5.411, 5.335], [2.144, 13.648, 2.349], [2.782, 5.79, 2.133], [2.445, 2.821, 4.656], [8.618, 12.939, 4.137], [0.897, 4.748, 12.163], [10.65, 7.559, 2.073], [3.463, 12.313, 13.489], [11.649, 13.585, 10.215], [14.181, 11.13, 0.061], [13.951, 3.29, 7.252], [9.254, 11.921, 12.504], [9.515, 9.353, 5.913], [4.726, 0.18, 4.538]]}}, "run_times": ["melt and quench on a learned NEP in LAMMPS, and an anneal on PET-MAD-S 1.6, 6 runs (100 atoms): 774 to 1,319 s each on 4 vCPUs (AMD EPYC, Intel Xeon).", "r²SCAN+rVV10 relaxation in VASP, 6 runs (100 atoms): 383 to 1,092 s each on 16 vCPUs (AMD EPYC, Intel Xeon).", "r²SCAN response to a field in VASP, 4 runs (100 atoms): 1,848 to 2,150 s each on 16 vCPUs (AMD EPYC).", "r²SCAN+rVV10 force constants in VASP, 4 runs (100 atoms): 426 to 737 s each on 16 vCPUs (AMD EPYC, Intel Xeon).", "r²SCAN+rVV10 elastic constants in VASP, 6 runs (100 atoms): 561 to 912 s each on 16 vCPUs (AMD EPYC, Intel Xeon).", "HSE06 levels in VASP, 4 runs (100 atoms): 128 to 230 s each on 16 vCPUs (AMD EPYC, Intel Xeon).", "r²SCAN optical spectrum in VASP, 4 runs (100 atoms): 400 to 689 s each on 16 vCPUs (AMD EPYC, Intel Xeon)."]}